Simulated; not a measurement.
{"formula": "Cs2RbHg2Br7", "space_group": "I4/mmm", "property": "refractive index and optical absorption", "method": {"name": "r²SCAN+rVV10 by independent particles, moved to HSE06's gap, without excitons, local fields, phonons or spin–orbit coupling", "program": "dft", "known_error": "In our tests on 54 crystals with direct gaps over 1.2 eV, it missed the refractive index measured below the gap by 3% on average, while Abbe numbers were about a quarter too high, and absorption near the edge was often only half the measured."}, "notes": ["If p, d or f levels of Hg form a band edge, spin–orbit coupling mixes them, which can shrink the spread between polarisations."], "caution": "Some of these results are doubtful; see the notes after them.", "structure": {"cell": {"a": 5.552, "c": 28.228}, "sites": [["Cs", "4e", 0, 0, 0.1769], ["Rb", "2a", 0, 0, 0], ["Hg", "4e", 0, 0, 0.4001], ["Br", "2b", 0, 0, 0.5], ["Br", "4e", 0, 0, 0.3037], ["Br", "8g", 0, 0.5, 0.0906]], "relaxed_in": "r²SCAN+rVV10", "starting_structure": "a calculated one from the Alexandria database"}, "values": {"refractive_index_at_long_wavelengths": 2.04, "electronic_permittivity": 4.16, "refractive_index_at_589_nm": 2.24, "refractive_index_at_589_nm_by_polarisation": {"across c": 2.21, "along c": 2.32}, "birefringence_at_long_wavelengths": 0.02, "birefringence_at_589_nm": 0.109, "abbe_number": null, "onset_of_direct_absorption_at_1_per_μm_eV": 1.8, "onset_above_band_gap_eV": 1.05, "onset_of_direct_absorption_at_10_per_μm_eV": 3.53, "direct_absorption_at_589_nm_per_μm": 6.2, "efficiency_of_an_ideal_solar_cell_0.5_μm_thick_by_direct_absorption_percent": 8.0}, "ground_state": {"method": "r²SCAN+rVV10", "program": "dft", "energy_above_hull_meV_per_atom": 22, "magnetic_order": "none"}, "notes_on_the_results": {"notes": ["Every transition is moved up by 0.57 eV, which makes the least direct gap 1.79 eV, as in HSE06. The band gap in HSE06 is 0.75 eV, and without phonons nothing is absorbed between the two.", "The transition across r²SCAN+rVV10's least direct gap, at Γ, is allowed: its Kane energy 2|p|²/m is 1.09 eV, as a mean over polarisations (1.6 across c and 0.00 along c). That is summed over the 2 transitions within about 0.03 eV of the lowest.", "Some polarisation reaches 1 per μm at 1.79 eV, and at 1.95 eV all of them do, a spread of 0.15 eV. By axis, it is first reached at 1.79 eV across c and 1.95 eV along c.", "Up to 9 eV, the mean ε₂, smoothed by 0.1 eV, has peaks of 1.4 at 2.3 eV, 3.9 at 3.9 eV, 2.0 at 6.3 eV and 3.4 at 7.8 eV.", "Light of 589 nm lies above the direct gap, so the index there is the real part of a complex one, which we haven't tested and which can change fast with the wavelength. The mean index doesn't rise from 656 nm to 486, where it is 2.38 and 2.08, so it has no Abbe number.", "Sunlight (AM1.5G) offers 57.4 mA/cm² above the band gap of 0.75 eV, of which a film 500 nm thick on a mirror, with no reflection at its front, absorbs 19.5 by direct transitions. With only the radiative loss of a perfect absorber with that gap, a film's efficiency would be 8.0%. With so indirect a gap a real film also absorbs with a phonon's help, as silicon does, and could be far more efficient.", "Spin–orbit coupling, which is left out, narrows the least direct gap by 0.18 eV, and may move the onsets by as much. The absorption at 589 nm could then be much stronger.", "The onsets share the error of HSE06's gap. In our tests on 27 semiconductors to which it gave under 1 eV, HSE06 missed the measured gap by 0.2 eV on average.", "The remaining notes are on the crystal's structure and ground state.", "In r²SCAN+rVV10, a gap as narrow as this crystal's is often half the real one, or less."]}, "run_times": {"this_property": ["HSE06 single point with band energies (12 atoms, 49 k-points, bands at 5 k-points): 46 s on 16 vCPUs (Intel Xeon).", "r²SCAN+rVV10 single point with independent-particle optics (12 atoms, 100 k-points, 50-point k-mesh for the optics, 132 bands, k·p interpolation between the k-points): 84 s on 4 vCPUs (Intel Xeon).", "r²SCAN+rVV10 single point with independent-particle optics (12 atoms, 100 k-points, 1 k-point for the optics, 21 empty bands): 49 s on 4 vCPUs (Intel Xeon).", "Together these used 21 vCPU-minutes."]}}